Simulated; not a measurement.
{"formula": "Li2Te", "space_group": "Fm-3m", "property": "the formation energy and the cohesive energy", "method": {"name": "the RPA on formation and cohesion, starting from the crystal as relaxed in r²SCAN", "program": "VASP 6.6.1", "as_run": ["VASP calculated the energy by the RPA, with exact exchange, on r²SCAN's orbitals, for the structure that r²SCAN relaxed, and moved no atom."], "by_quantity": ["formation energy, cohesive energy: RPA"], "in_general": "Exact exchange plus correlation in the random-phase approximation (RPA), on r²SCAN's orbitals, for the relaxed crystal, its elements and most free atoms, without vibrations. It takes metals and magnets. In our tests it missed 41 measured formation enthalpies by 0.05 eV per atom on average, and r²SCAN by 0.07. Twelve light insulators' cohesive energies were 0.1 to 0.4 eV per atom below the measurements in Goldzak et al. (2022). VASP gives the exchange and correlation energies. In a second check, our DFT code repeats them for the crystal and most elements, but no free atom. Our own scripts combine and extrapolate runs with several cutoffs, k-meshes, boxes and frozen cores.", "caveats": ["The error is judged from the changes with the k-mesh and from tests against a second program. The cohesive energy's error also has an allowance for the free atoms, which is largest, and partly a guess, for an open d shell. Both errors leave out the RPA's own error.", "The RPA's orbitals, r²SCAN's and not PBEsol's, were chosen here partly because they matched measured energies and volumes slightly better, in tests that may have included this crystal."]}, "notes": ["VASP calculated the energy by the RPA, with exact exchange, on r²SCAN's orbitals, for the structure that r²SCAN relaxed, and moved no atom.", "The error is judged from the changes with the k-mesh and from tests against a second program. The cohesive energy's error also has an allowance for the free atoms, which is largest, and partly a guess, for an open d shell. Both errors leave out the RPA's own error. Between two forms of one formula the elements cancel, which usually leaves an error of 0.01 to 0.025 eV per atom. The calculations went as far as 64 k-points for Li₂Te."], "structure": {"cell": {"a": 6.512}, "sites": [["Li", "8c", 0.25, 0.25, 0.25], ["Te", "4a", 0, 0, 0]], "relaxed_in": "r²SCAN", "starting_structure": "a measured one from the Crystallography Open Database"}, "values": {"formation_energy_by_the_RPA_in_eV_per_atom": -1.22, "cohesive_energy_by_the_RPA_in_eV_per_atom": 2.91}, "notes_on_the_results": {"notes": ["Formation energy by the RPA: −1.22 ± 0.03 eV per atom, from bcc Li (space group Im-3m) and trigonal Te (space group P3_121), whose energies were found beforehand. Solid Li and Te are as r²SCAN+rVV10 relaxed them.", "r²SCAN itself gives a formation energy of −1.196 eV per atom.", "Cohesive energy by the RPA: 2.91 ± 0.05 eV per atom, from free atoms, without zero-point motion. For comparison, it gives 1.43 for bcc Li and 2.22 for trigonal Te, in eV per atom.", "r²SCAN itself gives a cohesive energy of 3.00 eV per atom. On the same structure as the RPA, exact exchange alone gives 2.1 eV per atom. All of these leave out spin–orbit coupling, which lowers a free atom of Te, whose shell is open. That alone would make a measured cohesive energy lower, by up to about 0.09 eV per atom."], "on_the_method": {"uncertainty_of_the_calculation": {"formation energy": "0.03 eV per atom", "cohesive energy": "0.05 eV per atom"}}}, "run_times": {"this_calculation": ["Choice of k-meshes: 2 s on 4 vCPUs (AMD EPYC).", "VASP, r²SCAN ground state, 4 runs (3 atoms): from 9 s (4×4×4 k-mesh) to 20 s (864 k-points) on 16 vCPUs, summing to 51 s.", "VASP, RPA@r²SCAN total energy with its ground state (3 atoms, 3×3×3 k-mesh, 540 eV cutoff, all bands, 360 eV response cutoff): 4.1 min on 16 vCPUs (Intel Xeon).", "VASP, EXX@r²SCAN energy with its ground state, 2 runs (3 atoms, 3×3×3 k-mesh): 13 to 15 s each on 16 vCPUs (AMD EPYC).", "VASP, RPA@r²SCAN total energy at reduced cutoffs with its ground state, 3 runs (3 atoms, 400 eV cutoff, bands to 220 eV, 150 eV response cutoff): from 27 s (3×3×3 k-mesh) to 74 s (4×4×4 k-mesh) on 16 vCPUs (AMD EPYC), summing to 2.5 min.", "Together these used 2.1 vCPU-hours."]}}